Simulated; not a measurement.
{"formula": "Ca3CePu2N6", "space_group": "C2/m", "property": "Bader charges", "method": {"name": "r²SCAN, with Bader's analysis of the density", "program": "our DFT code", "known_error": "In our tests on over 100 crystals, our DFT code's and VASP's mean charges of an element differed by 0.01 e in the median, and by about 0.3 e at most, in perchlorates, where our DFT code's match a calculation with all the electrons."}, "notes": ["A Bader charge is not an oxidation state: in a salt it's usually smaller, and in an alloy it also counts how the atoms share the space.", "Our own script averages the atoms' charges, and gives any maximum of the density on a bond between two like atoms of a non-metal or metalloid to those atoms.", "The values leave out spin–orbit coupling.", "The remaining notes are on the crystal's structure and ground state.", "A partly filled 5f shell has several states in r²SCAN, and a calculation can end in one that is up to 0.1 eV per atom above the lowest, with another gap and another ranking of the magnetic orders.", "r²SCAN puts the filled 5f levels of plutonium too high and the empty ones too low, so the real gap may be much wider than r²SCAN's.", "r²SCAN can choose the wrong magnetic order, or give one to a crystal that really has none."], "caution": "The crystal's structure or ground state is in some doubt; see the notes after the results.", "structure": {"cell": {"a": 15.327, "b": 3.519, "c": 6.979, "beta": 102.68}, "sites": [["Ca", "2a", 0, 0, 0], ["Ca", "4i", 0.3336, 0, 0.6666], ["Ce", "2c", 0, 0, 0.5], ["Pu", "4i", 0.3331, 0, 0.1657], ["N", "4i", 0.1632, 0, 0.6056], ["N", "4i", 0.1728, 0, 0.063], ["N", "4i", 0.4935, 0, 0.2632]], "relaxed_in": "r²SCAN", "starting_structure": "a calculated one from the Alexandria database"}, "values": {"mean_charges_e": {"Ca": 1.46, "Ce": 1.96, "Pu": 2.0, "N": -1.72}, "mean_basin_volumes_Å3": {"Ca": 12.5, "Ce": 16.6, "Pu": 16.9, "N": 16.0}}, "ground_state": {"method": "r²SCAN", "program": "our DFT code", "energy_above_hull_meV_per_atom": 0, "magnetic_order": "ferromagnetic"}, "notes_on_the_results": {"notes": ["The remaining notes are on the crystal's structure and ground state.", "The ground state's moments on plutonium are the spins alone, without the orbital moments that spin–orbit coupling brings. The real moments on plutonium, and their order, may be quite different, or they may vanish."]}, "run_times": {"this_property": ["Our DFT code, r²SCAN single point with Bader charges (12 atoms, 270 k-points, spin-polarised): 84 s on 16 vCPUs (Intel Xeon)."]}}